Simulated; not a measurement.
{"formula": "LiB2N2H11", "space_group": "P2_1/c", "property": "electric field gradients and quadrupole couplings", "method": {"name": "r²SCAN+rVV10", "program": "dft", "known_error": "In our tests on 74 crystals, 83 quadrupole couplings of various elements lay typically 10% from the measured ones, and within 25% four times in five, though small ones can be far off."}, "notes": ["The gradients are for atoms at rest. Vzz is the tensor's principal value of largest size. A coupling is the size of eQVzz/h, for the isotope's tabulated quadrupole moment Q (Stone, IAEA, INDC(NDS)-0833, 2021). A site's number counts its element's sites in the structure's order.", "Our tests had no ²H, and no ¹⁴N in a molecule. Where water or a CH₃, NH₃ or NH₄ group turns, a measured coupling is an average, and can be far smaller.", "The remaining notes are on the crystal's structure and ground state.", "The gap in r²SCAN+rVV10 is typically 20 to 30% too narrow, by our tests."], "structure": {"cell": {"a": 6.765, "b": 14.346, "c": 5.021, "beta": 99.48}, "sites": [["Li", "4e", 0.0903, 0.0828, 0.1999], ["B", "4e", 0.0611, 0.587, 0.7746], ["B", "4e", 0.4291, 0.1445, 0.0994], ["N", "4e", 0.0038, 0.6516, 0.9945], ["N", "4e", 0.4554, 0.1237, 0.7967], ["H", "4e", 0.0828, 0.2055, 0.5883], ["H", "4e", 0.0827, 0.0367, 0.821], ["H", "4e", 0.1185, 0.6282, 0.5842], ["H", "4e", 0.129, 0.6834, 0.0942], ["H", "4e", 0.1971, 0.5344, 0.8751], ["H", "4e", 0.2746, 0.1891, 0.0933], ["H", "4e", 0.344, 0.0818, 0.7011], ["H", "4e", 0.4105, 0.5925, 0.7158], ["H", "4e", 0.419, 0.0707, 0.2159], ["H", "4e", 0.4278, 0.6893, 0.2921], ["H", "4e", 0.4528, 0.1842, 0.6884]], "relaxed_in": "r²SCAN+rVV10", "starting_structure": "a calculated one from the Materials Project"}, "values": {"sites": {"Li": {"Vzz_1e21_V_per_m2": -0.24, "asymmetry": 0.27, "isotope": "7Li", "quadrupole_coupling_size_MHz": 0.234, "highest_NQR_line_MHz": 0.118}, "B1": {"Vzz_1e21_V_per_m2": -0.22, "asymmetry": 0.75, "Vzz_axis": "at 34° to the line to its nearest atom, an H", "isotope": "11B", "quadrupole_coupling_size_MHz": 0.216, "highest_NQR_line_MHz": 0.118}, "B2": {"Vzz_1e21_V_per_m2": 1.44, "asymmetry": 0.14, "Vzz_axis": "towards a neighbouring N", "isotope": "11B", "quadrupole_coupling_size_MHz": 1.42, "highest_NQR_line_MHz": 0.71}, "N1": {"Vzz_1e21_V_per_m2": -7.15, "asymmetry": 0.38, "isotope": "14N", "quadrupole_coupling_size_MHz": 3.53, "highest_NQR_line_MHz": 2.99}, "N2": {"Vzz_1e21_V_per_m2": -2.66, "asymmetry": 0.24, "isotope": "14N", "quadrupole_coupling_size_MHz": 1.32, "highest_NQR_line_MHz": 1.07}, "H1": {"Vzz_1e21_V_per_m2": 3.69, "asymmetry": 0.1, "isotope": "2H", "quadrupole_coupling_size_MHz": 0.255, "highest_NQR_line_MHz": 0.198}, "H2": {"Vzz_1e21_V_per_m2": 1.55, "asymmetry": 0.04, "isotope": "2H", "quadrupole_coupling_size_MHz": 0.107, "highest_NQR_line_MHz": 0.081}, "H3": {"Vzz_1e21_V_per_m2": 1.58, "asymmetry": 0.12, "isotope": "2H", "quadrupole_coupling_size_MHz": 0.109, "highest_NQR_line_MHz": 0.085}, "H4": {"Vzz_1e21_V_per_m2": 3.65, "asymmetry": 0.1, "isotope": "2H", "quadrupole_coupling_size_MHz": 0.252, "highest_NQR_line_MHz": 0.195}, "H5": {"Vzz_1e21_V_per_m2": 1.68, "asymmetry": 0.1, "isotope": "2H", "quadrupole_coupling_size_MHz": 0.116, "highest_NQR_line_MHz": 0.09}, "H6": {"Vzz_1e21_V_per_m2": 1.79, "asymmetry": 0.03, "isotope": "2H", "quadrupole_coupling_size_MHz": 0.123, "highest_NQR_line_MHz": 0.094}, "H7": {"Vzz_1e21_V_per_m2": 3.36, "asymmetry": 0.03, "isotope": "2H", "quadrupole_coupling_size_MHz": 0.232, "highest_NQR_line_MHz": 0.176}, "H8": {"Vzz_1e21_V_per_m2": 3.16, "asymmetry": 0.03, "isotope": "2H", "quadrupole_coupling_size_MHz": 0.219, "highest_NQR_line_MHz": 0.166}, "H9": {"Vzz_1e21_V_per_m2": 1.81, "asymmetry": 0.06, "isotope": "2H", "quadrupole_coupling_size_MHz": 0.125, "highest_NQR_line_MHz": 0.096}, "H10": {"Vzz_1e21_V_per_m2": 1.85, "asymmetry": 0.04, "isotope": "2H", "quadrupole_coupling_size_MHz": 0.128, "highest_NQR_line_MHz": 0.097}, "H11": {"Vzz_1e21_V_per_m2": 3.23, "asymmetry": 0.04, "isotope": "2H", "quadrupole_coupling_size_MHz": 0.223, "highest_NQR_line_MHz": 0.17}}}, "ground_state": {"method": "r²SCAN+rVV10", "program": "dft", "energy_above_hull_meV_per_atom": 42, "magnetic_order": "none"}, "notes_on_the_results": {"notes": ["By Löwdin's projections, B1's p orbital along the axis of Vzz holds 0.94 electrons, and the two across it 0.82 each on average; B2's p orbital along the axis of Vzz holds 0.62 electrons, and the two across it 0.97 each on average. These counts move charge from anions to cations, so they compare only between sites with like neighbours, and to about 0.03 electron. In our tests such counts followed large changes of a gradient, but not always those of about 10%."]}, "run_times": {"this_property": ["r²SCAN+rVV10 single point with electric field gradients (64 atoms, 80 k-points): 15 s on 16 vCPUs (AMD EPYC).", "r²SCAN+rVV10 single point (64 atoms, 80 k-points): 21 s on 16 vCPUs (AMD EPYC).", "Together these used 9.6 vCPU-minutes."]}}